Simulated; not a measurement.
{"formula": "SrCrN3", "space_group": "Cmcm", "property": "band gap", "method": {"name": "HSE06, without phonons or spin–orbit coupling", "program": "dft", "known_error": "In our tests HSE06 and r²SCAN disagreed on which magnets are half-metals, as on Co₂MnSi and Co₂FeSi, and we have no test of one spin's gap against measurement."}, "notes": ["HSE06 exaggerates a metal's splitting of the spins, and can make a half-metal of one that really has no such gap, or no moments.", "The calculation keeps the crystal's symmetry, so it could miss a gap that needs orbitals or charges to order, or atoms to pair.", "The remaining notes are on the crystal's structure and ground state.", "r²SCAN can give a metal moments that are too large, or that the real one lacks, and can choose the wrong order."], "caution": "The crystal's structure or ground state is in some doubt; see the notes after the results.", "structure": {"cell": {"a": 4.141, "b": 12.067, "c": 5.58}, "sites": [["Sr", "4c", 0, 0.3681, 0.25], ["Cr", "4c", 0, 0.0907, 0.25], ["N", "4a", 0, 0, 0], ["N", "8g", 0.1557, 0.6828, 0.25]], "relaxed_in": "r²SCAN", "starting_structure": "a calculated one from the Open Quantum Materials Database"}, "values": {"band_gap_eV": 0.0, "gap_of_one_spin_eV": 1.21}, "ground_state": {"method": "r²SCAN", "program": "dft", "energy_above_hull_meV_per_atom": 123, "band_gap_eV": 0.0, "magnetic_order": "ferromagnetic", "kind_of_order_is_decided_in_this_method": false}, "notes_on_the_results": {"notes": ["The valence and conduction bands overlap, by at least 0.24 eV.", "It is a half-metal in HSE06: the minority spin has a gap of 1.21 eV, with the Fermi level about 0.2 eV above the gap's lower edge.", "In r²SCAN it isn't a half-metal.", "The remaining notes are on the crystal's structure and ground state.", "The magnetic order is undecided, since the lowest states are too close to rank with confidence.", "The ground state's bands, in r²SCAN, touch or overlap only slightly, and that functional can close a real gap."]}, "run_times": {"this_property": ["HSE06 single point with band energies, 2 runs (10 atoms, 144 k-points, bands at 11 k-points, spin-polarised): 51 to 52 s each on 16 vCPUs (AMD EPYC).", "PBEsol+U single point, 4 runs (10 atoms, 36 k-points, spin-polarised): 6 to 10 s each on 4 vCPUs (AMD EPYC), summing to 29 s.", "PBEsol+U search for the lowest filling of the orbitals (10 atoms, 36 k-points, spin-polarised, light settings): 7 s on 4 vCPUs (AMD EPYC).", "Together these used 30 vCPU-minutes."]}}